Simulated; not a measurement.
{"formula": "NbSe2", "space_group": "P-6m2", "property": "phonon-limited electrical resistivity", "method": {"name": "An attempt at harmonic phonons and their coupling to the electrons by linear response in r²SCAN, without spin–orbit coupling", "program": "dft", "known_error": "In our tests, several metals that have been made had an imaginary phonon in PBEsol, and of the 48 that didn't, three had one in r²SCAN."}, "notes": ["The run wasn't on the structure given, but on the one to which it relaxes again in r²SCAN without dispersion forces or moments.", "The remaining notes are on the crystal's structure and ground state.", "r²SCAN+rVV10 can give a metal moments that are too large, or that the real one lacks, and can choose the wrong order."], "caution": "The crystal's structure or ground state is in some doubt; see the notes after the results.", "values": {"resistivity_300K_microohm_cm": null}, "structure": {"cell": {"a": 3.474, "c": 25.723}, "sites": [["Nb", "1a", 0, 0, 0], ["Nb", "1d", "1/3", "2/3", 0.5], ["Nb", "2g", 0, 0, 0.2488], ["Se", "2g", 0, 0, 0.4351], ["Se", "2h", "1/3", "2/3", 0.0648], ["Se", "2i", "2/3", "1/3", 0.1842], ["Se", "2i", "2/3", "1/3", 0.3138]], "relaxed_in": "r²SCAN+rVV10", "starting_structure": "a measured one from the Crystallography Open Database"}, "ground_state": {"method": "r²SCAN+rVV10", "program": "dft", "energy_above_hull_meV_per_atom": 0, "magnetic_order": "ferromagnetic", "kind_of_order_is_decided_in_this_method": false}, "notes_on_the_results": {"notes": ["No value is given. The ground state has moments, which a run in PBEsol didn't keep, and this calculation is of the crystal without them.", "In r²SCAN it has an imaginary harmonic phonon, of 9.4i meV at q = (0.5, 0, 0) in the reciprocal axes of the cell that is given. The crystal may distort, or be held by its atoms' own motion, or the functional may be wrong. In that phonon, Nb has 68% of the atoms' mean square displacement and Se 32%. That displacement is 72% in the plane of a and b and 28% along c. Of the mean square motion between Nb and its nearest neighbours (Se), 4% is along the bonds and the rest across them.", "The remaining notes are on the crystal's structure and ground state.", "The magnetic order is undecided, since the lowest states are too close to rank with confidence."]}, "run_times": {"this_property": ["r²SCAN single point (12 atoms, 49 k-points): 12 s on 4 vCPUs (AMD EPYC).", "r²SCAN relaxation, 2 runs (12 atoms): 13 s (392 k-points, 4 steps) and 20 s (242 k-points, 6 steps) on 16 vCPUs (AMD EPYC).", "r²SCAN DFPT electron–phonon coupling with its ground state, Boltzmann resistivity and Eliashberg equations, stopped early after an imaginary phonon (12 atoms, 128 k-points, 16-point q-mesh): 5.1 min on 60 vCPUs (Intel Xeon).", "Together these used 5.2 vCPU-hours."]}}